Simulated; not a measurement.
{"formula": "HfZrCo", "space_group": "Fmmm", "property": "electric field gradients and quadrupole couplings", "method": {"name": "r²SCAN", "program": "dft", "known_error": "In our tests on 74 crystals, none a known magnet or with a U, 83 quadrupole couplings lay typically 10% from the measured ones, but small ones can be far off, and in four salts with nearly degenerate d orbitals Fe's Mössbauer splittings were mostly 1.6 to 3 times too large."}, "notes": ["The gradients are for atoms at rest. Vzz is the tensor's principal value of largest size. A coupling is the size of eQVzz/h, for the isotope's tabulated quadrupole moment Q (Stone, IAEA, INDC(NDS)-0833, 2021).", "Spin–orbit coupling is left out, which can move the gradients at and beside Hf. In our tests it moved some heavy elements' by next to nothing, and Bi's in Bi₂Se₃ by over half.", "The gradients are those of the magnetic state, whose order, uneven filling of the orbitals or slight distortion can give a site a gradient or an asymmetry that the structure's symmetry forbids. Where it makes a site's atoms differ, the largest is given. An NQR line leaves out the hyperfine field of that order, which would split it.", "The remaining notes are on the crystal's structure and ground state.", "r²SCAN puts the magnetic metals Cr, Fe and Co too low in energy beside many of their compounds, so one that has been made can seem unstable, most of all where that element is among its competing phases.", "r²SCAN can give a metal moments that are too large, or that the real one lacks, and can choose the wrong order."], "caution": "Some of these results are doubtful; see the notes after them.", "structure": {"cell": {"a": 5.561, "b": 8.815, "c": 8.943}, "sites": [["Hf", "8i", 0, 0, 0.1758], ["Zr", "8h", 0, 0.3249, 0], ["Co", "8f", 0.25, 0.25, 0.25]], "relaxed_in": "r²SCAN", "starting_structure": "a calculated one from the Open Quantum Materials Database"}, "values": {"sites": {"Hf": {"Vzz_1e21_V_per_m2": 18.4, "asymmetry": 0.82, "isotope": "177Hf", "quadrupole_coupling_size_MHz": 1502, "highest_NQR_line_MHz": 299}, "Zr": {"Vzz_1e21_V_per_m2": 9.37, "asymmetry": 0.85, "isotope": "91Zr", "quadrupole_coupling_size_MHz": 39.9, "highest_NQR_line_MHz": 10.8}, "Co": {"Vzz_1e21_V_per_m2": -2.22, "asymmetry": 0.24, "Vzz_axis": "along a (towards a neighbouring Co)", "isotope": "59Co", "quadrupole_coupling_size_MHz": 22.5, "highest_NQR_line_MHz": 4.8}}}, "ground_state": {"method": "r²SCAN", "program": "dft", "energy_above_hull_meV_per_atom": 87, "magnetic_order": "antiferromagnetic"}, "notes_on_the_results": {"notes": ["By Löwdin's projections, Co's d orbitals hold 7.87 electrons, and dxy + dx²−y² − (dxz + dyz)/2 − dz² is +0.01, with z along the axis of Vzz. These counts move charge from anions to cations, so they compare only between sites with like neighbours, and to about 0.03 electron. A positive imbalance makes Vzz more positive, but uneven p orbitals, which aren't counted, often outweigh it.", "At Hf and Zr, a coarser mesh of k-points may change the gradient by up to a quarter, or by 0.04 × 10²¹ V/m² where it is small.", "Where the asymmetry is near 1, Vzz's sign and axis say little."]}, "run_times": {"this_property": ["r²SCAN single point with electric field gradients, 2 runs (12 atoms, spin-polarised): 45 s (384 k-points) and 74 s (864 k-points) on 16 vCPUs (AMD EPYC).", "r²SCAN single point (12 atoms, 384 k-points, spin-polarised): 53 s on 16 vCPUs (AMD EPYC).", "Together these used 46 vCPU-minutes."]}}